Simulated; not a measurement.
{"formula": "BaAu2SiSe4", "space_group": "I222", "property": "lattice thermal conductivity", "of": {"temperature_K": 600}, "method": {"name": "the phonons' Boltzmann equation with three-phonon, four-phonon and isotope scattering, and wave-like tunnelling between branches, on forces from r²SCAN+rVV10", "program": "The DFT code, phono3py 4.13 and FourPhonon 1.3, with our own scripts for the force constants", "known_error": "In our test of r²SCAN near 300 K on 7 crystals with such strongly damped phonons, it was typically a factor of 1.4 from the measured value, and mostly too low."}, "notes": ["The crystal is taken as perfectly ordered, and any mixing of its elements on one kind of site, as in a solid solution, would usually lower the conductivity, and greatly if their masses differ widely.", "The conductivity is a mean over directions, for the perfect lattice as it is at 0 K, whether or not that survives to this temperature.", "The force constants were fitted to the forces in 178 randomly displaced supercells, with Born charges found by perturbation theory with r²SCAN.", "The strongest bonds set the cubic forces' share, which says little of a loosely held atom.", "The carriers' medians are weighted by the heat that each mode carries, and that of the free path needn't be the product of the other two. These medians follow whichever modes still carry the heat, so more scattering can raise them.", "The carriers' speed along a direction is only its part that way, and the figures that name no direction are of the mean.", "Branches are counted from the lowest at each wavevector.", "The phonons' mesh has 1,386 wavevectors, and a listed mode's share of the heat is that of all its equivalent wavevectors together. The modes nearest Γ also stand for the longer waves that the mesh misses, so their shares, and those of the lowest frequencies, depend on the mesh. The four-phonon rates are sampled at random, so the lifetime and share of a mode that is scattered mostly that way can be far off.", "Tunnelling between branches is in the conductivity, and is left out of the shares of the heat and of the medians.", "Wavevectors q are in the reciprocal axes of the conventional cell.", "The values leave out spin–orbit coupling."], "caution": "Some of these results are doubtful; see the notes after them.", "values": {"conductivity_W_per_m_K": 0.55, "conductivity_by_axis_W_per_m_K": {"a": 0.81, "b": 0.28, "c": 0.54}, "isotopically_pure_conductivity_W_per_m_K": 0.55, "conductivity_in_100_nm_grains_W_per_m_K": 0.49, "conductivity_by_axis_within_one_100_nm_grain_W_per_m_K": {"a": 0.73, "b": 0.26, "c": 0.49}, "frequency_below_which_heat_is_carried_in_100_nm_grains_cm-1": {"50%": 28, "90%": 74}, "percent_of_heat_by_the_lowest_three_branches_in_100_nm_grains": 64, "lattice_thermal_diffusivity_mm2_per_s": 0.36, "isochoric_heat_capacity_MJ_per_m3_K": 1.51, "heat_carriers": {"median_free_path_nm": 4.5, "median_speed_km_per_s": 1.1, "median_lifetime_ps": 4.0, "percent_of_heat_capacity_that_carries_half_the_heat": 2.5}, "heat_carriers_along_the_best_direction": {"median_speed_km_per_s": 1.0, "median_lifetime_ps": 3.7, "percent_of_heat_capacity_that_carries_half_the_heat": 1.7}, "heat_carriers_along_the_worst_direction": {"median_speed_km_per_s": 0.81, "median_lifetime_ps": 5.0, "percent_of_heat_capacity_that_carries_half_the_heat": 0.55}, "frequency_below_which_heat_is_carried_cm-1": {"50%": 26, "90%": 72}, "percent_of_heat_by_frequency_cm-1": {"0 to 10": 10, "10 to 20": 24, "20 to 30": 24, "30 to 40": 11, "40 to 50": 8, "50 to 60": 8, "60 to 70": 4, "70 to 80": 3, "80 to 90": 1, "90 to 100": 2, "over 100": 5}, "percent_of_heat_by_branch": {"1": 26, "2": 24, "3": 17, "4": 4, "5": 4, "6": 4, "7 to 24": 20}, "modes_that_carry_the_most_heat": [{"branch": 3, "at": "q = (1/11, 0, 0)", "equivalent_wavevectors": 2, "frequency_cm-1": 16, "speed_km_per_s": 3.2, "lifetime_ps": 22, "percent_of_heat": 2.4}, {"branch": 3, "at": "q = (1/11, 0, 1/7)", "equivalent_wavevectors": 4, "frequency_cm-1": 20, "speed_km_per_s": 2.7, "lifetime_ps": 12, "percent_of_heat": 2.0}, {"branch": 3, "at": "q = (0, 0, 1/7)", "equivalent_wavevectors": 2, "frequency_cm-1": 15, "speed_km_per_s": 2.4, "lifetime_ps": 24, "percent_of_heat": 1.9}, {"branch": 1, "at": "q = (1/11, 0, 0)", "equivalent_wavevectors": 2, "frequency_cm-1": 6, "speed_km_per_s": 1.4, "lifetime_ps": 91, "percent_of_heat": 1.7}, {"branch": 2, "at": "q = (1/11, 0, 1/7)", "equivalent_wavevectors": 4, "frequency_cm-1": 12, "speed_km_per_s": 1.6, "lifetime_ps": 31, "percent_of_heat": 1.7}, {"branch": 3, "at": "q = (1/11, 1/9, 1/7)", "equivalent_wavevectors": 8, "frequency_cm-1": 23, "speed_km_per_s": 2.5, "lifetime_ps": 6.5, "percent_of_heat": 1.6}, {"branch": 2, "at": "q = (0, 0, 1/7)", "equivalent_wavevectors": 2, "frequency_cm-1": 8, "speed_km_per_s": 1.4, "lifetime_ps": 56, "percent_of_heat": 1.6}, {"branch": 2, "at": "q = (1/11, 1/9, 1/7)", "equivalent_wavevectors": 8, "frequency_cm-1": 14, "speed_km_per_s": 1.5, "lifetime_ps": 17, "percent_of_heat": 1.5}], "heat_capacity_weighted_anharmonic_linewidth_percent_of_frequency": 7.8, "that_linewidth_without_four_phonon_scattering_percent": 4.4, "cubic_forces_at_classical_thermal_displacements_percent_of_harmonic": 29, "four_phonon_percent_of_heat_carrying_phonons_scattering": 24, "tunnelling_percent_of_conductivity": 21}, "structure": {"cell": {"a": 6.599, "b": 7.921, "c": 8.252}, "sites": [["Ba", "2a", 0, 0, 0], ["Au", "4j", 0, 0.5, 0.1762], ["Si", "2c", 0, 0, 0.5], ["Se", "8k", 0.1929, 0.1739, 0.6605]], "relaxed_in": "r²SCAN+rVV10", "starting_structure": "a calculated one, made by putting other elements into a structure from the Materials Project or the Crystallography Open Database and relaxing it with the learned potential PET-OMat"}, "ground_state": {"method": "r²SCAN+rVV10", "program": "dft", "energy_above_hull_meV_per_atom": 26, "magnetic_order": "none"}, "notes_on_the_results": {"notes": ["The conductivity would be 27% higher without four-phonon scattering, and 1% lower in the relaxation-time approximation.", "Our own correction for the longest sound waves, which phono3py's mesh samples poorly, gives 7% of the conductivity.", "The grains' walls are taken to scatter every phonon. The conductivity in grains includes 0.11 W/(m K) of tunnelling, which was calculated again with the walls' scattering added to the modes' widths. The values by axis within one grain include tunnelling.", "Tunnelling isn't calculated again for the mean values without four-phonon scattering and with one isotope of each element, but is held at 0.11 W/(m K).", "By the fitted force constants, the lowest optical mode at Γ is 28 cm⁻¹, with 49% of its kinetic energy on Ba, 30% on Se and 20% on Au; and the lowest mode of the waves that double the cell, at q = (1/2, 1/2, 0), is 16 cm⁻¹, with 49% of its kinetic energy on Se and 38% on Au. Under 40 cm⁻¹ the fit can be off by tens of cm⁻¹, and can hide a weak instability. A mode can be low because its atoms are heavy, so these shares needn't show which atom is held most loosely.", "At 600 K its phonons are strongly damped. Heat then also shifts their frequencies, which is left out, and can change the value by a third or more.", "A separate calculation of its harmonic spectrum, by frozen waves, found no imaginary mode at its own wavevectors.", "The remaining notes are on the crystal's structure and ground state.", "At its size, the gap in r²SCAN+rVV10 is typically 20 to 40% too narrow, by our tests, and can be under half the real one."]}, "run_times": {"this_property": ["Drawing of randomly displaced supercells: 1 s on 4 vCPUs (Intel Xeon).", "r²SCAN+rVV10 single point, 140 runs: from 7 s (32 atoms, 9 k-points) to 51 s (40 atoms, 18 k-points) on 16 vCPUs, summing to 36 min.", "r²SCAN+rVV10 single point, 42 runs (24 atoms): from 20 s (9 k-points) to 46 s (12 k-points) on 4 vCPUs (Intel Xeon), summing to 25 min.", "r²SCAN DFPT permittivity and Born charges with their ground state (8 atoms, 96 k-points, further k-points of its own for the field's response): 1.8 min on 4 vCPUs (Intel Xeon 6975P-C).", "phono3py and FourPhonon, phonon Boltzmann transport with three-phonon scattering and randomly sampled four-phonon processes, after a fit of force constants to given forces (8 atoms, 1,386 three-phonon q-points): 5.1 min on 16 vCPUs (AMD EPYC).", "Together these used 13 vCPU-hours."]}}